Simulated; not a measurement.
{"formula": "SrCa3Ge2", "space_group": "Pmc2_1", "property": "point defect", "of": {"defect": "As on Ge's site", "site": ["Ge", "2b", 0.5, 0.1489, 0.2795]}, "method": {"name": "r²SCAN supercell at one k-point, searched from several starting structures in PBEsol, corrected for its size, and set against HSE06's band edges", "program": "VASP 6.6.1, with our DFT code for the band edges and the permittivity, and pydefect 0.10.1 for the correction"}, "notes": ["Charges from +1 to −1 were calculated, in a supercell of 48 atoms whose images lie 12.0 Å apart. There, at one mean-value k-point, away from Γ, VASP relaxed eleven defect structures with PBEsol, and then, with r²SCAN, the best at each charge that the defect held. A relaxation stops, often at its first step in the second functional, once it is predicted to gain under 4 meV more in the first or 8 meV in the second, and that gain is counted. One that runs out of steps may have up to 50 meV left. The size correction (after Kumagai and Oba) uses a static permittivity of 23 to 26 by axis. Of two sites it is on the one that is lowest at a charge of +1, by 0.05 eV in PBEsol. Its other charges were started only there, and on another site its levels may differ.", "Only the nearest neighbours are listed, so longer bonds may be left out."], "caution": "Some of these results are doubtful; see the notes after them.", "values": {"host_band_gap_eV": 0.82, "stable_charges": [1, 0], "transition_levels": [{"charges": "+1/0", "above_valence_band_eV": 0.81, "below_conduction_band_eV": 0.01, "kind": "shallow donor"}], "formation_energy_with_fermi_level_at_valence_band_top_eV": {"+1": -0.52, "0": 0.29}, "formation_energy_with_fermi_level_in_mid_gap_eV": -0.11, "growth_for_these_energies": {"favours_the_defect": "most", "chemical_potentials_from_elements_at_0_K_eV": {"As": -3.5, "Ge": -2.17}, "in_equilibrium_with": ["the phases into which the crystal would decompose, in its place", "elemental Ca", "solid Ca₂Ge from the Materials Project", "solid Ca₅As₃ from the Materials Project"]}}, "structure": {"cell": {"a": 4.894, "b": 9.051, "c": 7.909}, "sites": [["Sr", "2a", 0, 0.071, 0], ["Ca", "2a", 0, 0.33, 0.3693], ["Ca", "2b", 0.5, 0.1798, 0.6684], ["Ca", "2b", 0.5, 0.4262, 0.0429], ["Ge", "2a", 0, 0.3563, 0.7557], ["Ge", "2b", 0.5, 0.1489, 0.2795]], "relaxed_in": "r²SCAN", "starting_structure": "a calculated one from the Alexandria database"}, "ground_state": {"method": "r²SCAN", "program": "our DFT code", "energy_above_hull_meV_per_atom": 6, "magnetic_order": "none"}, "notes_on_the_results": {"notes": ["Aligned by the mean electrostatic potential, HSE06's valence-band top lies 0.09 eV below r²SCAN's, and its conduction-band bottom 0.04 eV above r²SCAN's, whose gap is 0.69 eV with the supercell's settings. Unless it is said below, a deep level stays put while those edges move, so its depth changes by that edge's shift.", "The level (+1/0) is shallow: no deeper state of its electron was found by a search that began in PBEsol, and a hydrogen-like model with a calculated band mass of 0.28 free-electron masses binds it by under 0.01 eV.", "At a charge of +1, it has 5 Ca at 3.04 to 3.18 Å and 4 Sr at 3.40 to 3.66 Å, where Ge had 5 Ca at 3.03 to 3.13 Å and 4 Sr at 3.37 to 3.60 Å.", "These energies put the crystal 6 meV per atom above its competing phases of other formulas, which is within the functional's error, so it is taken as level with them, which narrows the chemical potentials' range or fixes them.", "At a charge of −1 the extra electrons spread widely from each of the search's usual starting structures that settled in PBEsol, whose conduction band lies too low. So four distorted starting structures were relaxed again at a k-point where that band lies 0.18 eV higher. None gave a settled structure with those electrons localised in the gap. A DX centre isn't ruled out.", "With the Fermi level less than 0.52 eV above the valence-band top its energy is below zero, so it would form until it had pushed the Fermi level back.", "The remaining notes are on the crystal's structure and ground state.", "At its size, the gap in r²SCAN is typically 20 to 40% too narrow, by our tests, and can be under half the real one."], "on_the_method": {"known_error": "Twenty donors' levels were 0.15 eV from measured ones on average, but the seven deeper than 0.1 eV were 0.4 off and the worst 1.4; formation energies were 0.5 eV off for Schottky and Frenkel pairs, nearly all in halides, and a like calculation of neutral oxygen vacancies was 0.8 eV off."}}, "run_times": {"this_property": ["Our DFT code, r²SCAN single point (12 atoms, 45 k-points): 31 s on 4 vCPUs (Intel Xeon).", "Our DFT code, HSE06 single point with band energies (12 atoms, 54 k-points, bands at 2 k-points): 3.1 min on 16 vCPUs (AMD EPYC).", "Our DFT code, r²SCAN single point with band energies (12 atoms, 72 k-points, bands at 4 k-points): 28 s on 4 vCPUs (Intel Xeon).", "Our DFT code, r²SCAN DFPT Γ-point phonons, permittivity and Born charges with their ground state (12 atoms, 108 k-points, further k-points of its own for the field's response): 2.1 min on 16 vCPUs (AMD EPYC).", "pydefect, finite-size charge corrections, 10 runs: 2 to 3 s each on 4 vCPUs (AMD EPYC), summing to 26 s.", "Its runs, timed or not, include those on the perfect crystal, and any on an element, but not those behind its hull of competing phases."]}}